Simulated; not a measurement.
{"material": "amorphous Al₀.₈Sc₀.₂O₁.₅ on Si", "family": "amorphous insulators on silicon, germanium and other cubic channels", "design": {"channel": "Si", "host": "Al", "guest": "Sc", "share": 0.2, "nitrogen": 0}, "what": "band alignment of amorphous Al₀.₈Sc₀.₂O₁.₅ and Si(001), as the mean of 10 stacks", "method": "A stack is periodic, with two abrupt interfaces on Si(001), and has no native oxide, interlayer or hydrogen. No fixed charge is added. The insulator has just enough extra anions to take the electrons of the faces' cut bonds. The insulator was melted and quenched between the faces by the learned potential PET-MAD, with every mass set to 25 u, under restraints that keep the channel whole, its back bonds free of anions, the anions apart and the film unpolarised. Then r²SCAN relaxed it for up to about eight steps at one k-point, with the channel's inner planes held, and lined up the two sides by the potentials at their atoms. The insulator's edges are medians over 6 cells of the glass alone, which PET-MAD quenched and r²SCAN relaxed. They are from PBE0 with 1/ε∞ of exact exchange, in one snapshot of PET-MAD's zero-point and 300 K vibrations. The channel's edges are HSE06's at r²SCAN's lattice, with the valence edge raised as spin–orbit coupling raises r²SCAN's. The code is our DFT code, but for the channel's lattice and spin–orbit shift and the glass's ε∞, which are VASP's. VASP is version 6.6.1, in our patched build r9 for the channel, and our patched build r10 for the permittivity. Stacks and cells of the glass are tested by their structures, with limits of our own, and those that fail are left out of the means. A stack fails if no chain of bonds leads through its insulator, if it holds a molecule of N₂, or if it partly crystallised. A cell of the glass fails for either of the last two reasons, and also counts as partly crystallised if neighbouring cations' bond-order vectors q₆ overlap by over 0.5 on average. One with a bond between two anions is also run in r²SCAN on 2×2×2 k-points, and fails unless it has a gap of at least 0.5 eV there. Any that fail several tests are counted under only one. The method's own check against measurements was made without these tests. PET-MAD gives forces in two ways, as the gradient of its energy and by a quicker direct prediction, which needn't agree with it. The glass alone was quenched with the gradient. The stacks, and the glasses in the method's own check against measurements, were quenched with the direct forces. On average, the middles of the stacks' films are 92% as dense as the glass. In 2 of the 10 stacks that count, the potential bends inside the channel as if that had lost electrons to the film. The optical permittivity is from r²SCAN in VASP.", "check_against_measurements": {"summary": "This method failed its check, against internal photoemission from one group on 12 channels and photoemission from seven groups on silicon. Between channels, a change in the insulator's conduction edge over the channel's valence edge was 0.68 eV off (root mean square), where 0.5 was allowed and predicting no change gives 0.70. A change of insulator was 0.69 eV off for electrons, against 0.64, and 0.87 for holes, against 0.92. Without silica, both were about twice as far off as predicting no change. Against internal photoemission, the conduction edges of insulators other than silica lay 0.5 eV too low on silicon, on average, and 0.5 eV too high on germanium. Barriers for holes were 0.7 eV too high on average, and Al₂O₃'s and HfO₂'s on silicon 0.9 to 2.3 eV too high. Nine of the alloy channels weren't compared, SiGe among them. The channel's gap, which the barrier for electrons subtracts, is unchecked, as are the density, the permittivity and the bonds.", "properties": {}}, "caveats": ["The potential feels no long-range field, and it sets where the ions near the interface end up, and so the interface's dipole. Melting eight pairs again in r²SCAN moved their mean barriers by up to 0.7 eV, and the standard errors leave that out.", "A stack has a gap if r²SCAN gives it over 0.3 eV at its one k-point. The others are averaged in, and the mean is unsound if they are the majority.", "By our own rule, a cell is partly crystallised if its cations' strongest Bragg peak is over half a perfect crystal's. Glassy ones have 0.15 to 0.4 of it, and some lie between.", "The hybrid's gaps of these glasses can miss those of real films by about 2 eV either way. Silica's is 9.9 eV against a measured 8.9 (Afanas'ev and Stesmans, 2000)."], "percent_of_stacks_with_a_gap": 70.0, "channel_gap_ev": 1.117, "values": {"electron_barrier_ev": null, "hole_barrier_ev": null, "insulator_gap_ev": 6.894, "density_g_cm3": 3.161, "optical_permittivity": 3.013}, "standard_errors_of_sampling": {"electron_barrier_ev": null, "hole_barrier_ev": null, "insulator_gap_ev": 0.081, "density_g_cm3": 0.025, "optical_permittivity": 0.022}, "standard_deviation_between_stacks_ev": null, "with_the_glass_edges_from": {"r2scan": {"electron_barrier_ev": null, "hole_barrier_ev": null}, "hse06": {"electron_barrier_ev": null, "hole_barrier_ev": null}, "dielectric_dependent_pbe0_at_rest": {"electron_barrier_ev": null, "hole_barrier_ev": null}}, "tests_of_the_structures": {"stacks": {"calculated": 10, "passed": 10}, "cells_of_the_glass": {"calculated": 6, "passed": 6}}, "definitions": "The barrier for holes is the channel's valence edge less the insulator's, and that for electrons is the insulator's conduction edge less the channel's. By our own rule, the glass's valence edge passes over one filled level for every 20 anions, which in oxides usually puts it 0.2 to 0.7 eV under the highest, and with nitrogen can put it further. Its conduction edge passes over up to as many empty levels that are spread over fewer than ten atoms.", "notes_on_the_results": {"why_null": "On silicon, melts by this potential put the conduction edges of Al₂O₃, AlN and ZrO₂ 0.9 to 1.7 eV below those from internal photoemission, so such melts' barriers are left null where the cations are mostly Al or mostly Zr. Values of standard_deviation_between_stacks_ev that aren't known to be sound are left out."}, "run_times": ["r²SCAN and HSE06 on the channel's crystal in our DFT code (8 atoms): 26 s on 16 vCPUs (Intel Xeon).", "melt and quench of the insulator on the channel with PET-MAD, 10 runs (239 atoms): 717 to 1,702 s each on 16 vCPUs (AMD EPYC, Intel Xeon).", "r²SCAN relaxation of the stack in our DFT code, 10 runs (239 atoms): 84 to 272 s each on 16 vCPUs (AMD EPYC, Intel Xeon).", "melt, quench and vibrations of the glass with PET-MAD, on its energy's gradient, 6 runs (125 atoms): 2,497 to 2,616 s each on 4 vCPUs (Intel Xeon).", "r²SCAN relaxation of the glass in our DFT code, 6 runs (125 atoms): 159 to 371 s each on 16 vCPUs (Intel Xeon).", "levels of the glass in our DFT code, once with HSE06 and twice with dielectric-dependent PBE0, 6 runs (125 atoms): 276 to 1,041 s each on 16 vCPUs (Intel Xeon)."]}